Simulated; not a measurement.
{"formula": "CaNiPt3B", "space_group": "Cmmm", "property": "magnetic ground state among collinear orders", "method": {"name": "r²SCAN", "program": "dft", "known_error": "On metals of V to Ni other than oxides and halides in our tests, it told rightly whether a magnet has a net moment or is an antiferromagnet in 82 of 96, made strong magnets' net moments 14% too large on average, and gave moments to 13 of 22 that have no magnetic order. Its competing phases and elements may have used any of our builds. Put on one zero, their energies agreed within 0.13 meV per atom in nine of ten, but about one magnetic run in fifty ended in another state."}, "notes": ["The moments are spins alone, and a site's is that within a sphere whose radius is about 0.4 of its atom's shortest bond.", "A label such as Pt2 counts that element's sites, in the structure's order.", "The values with spin–orbit coupling rest on a further run, with no atom moved and the spins started along c. All the others leave it out.", "Plain r²SCAN's moments in the antiferromagnetic metals that we tested were about right where the measured ones are large, but 1 to 2 μB too high where those are about 2 μB or less. Plain r²SCAN also gives moments, small or large, to many metals that have no magnetic order."], "caution": "Some of these results are doubtful; see the notes after them.", "structure": {"cell": {"a": 5.465, "b": 9.437, "c": 7.155}, "sites": [["Ca", "2a", 0, 0, 0], ["Ca", "2d", 0, 0, 0.5], ["Ni", "4i", 0, 0.3454, 0], ["Pt", "4l", 0, 0.5, 0.2961], ["Pt", "8m", 0.25, 0.25, 0.2851], ["B", "4j", 0, 0.3291, 0.5]], "relaxed_in": "r²SCAN", "starting_structure": "a calculated one from the Open Quantum Materials Database"}, "values": {"magnetic_order": "antiferromagnetic", "kind_of_order_is_decided_in_this_method": true, "net_moment_μB_per_formula_unit": 0.0, "site_moments_μB": {"Ni": [0.77, -0.77], "Pt2": [0.04, -0.04]}, "with_spin_orbit": {"sizes_of_spin_moments_μB": {"Ni": 0.74}}, "without_it_on_the_same_k_points": {"sizes_of_spin_moments_μB": {"Ni": 0.76}}, "list_of_orders": [{"order": "the ground state's order (spins opposed in 1/3 of the Ni–Ni pairs at 3.15 Å, all at 6.30 Å and none at 7.16 Å)", "energy_meV_per_magnetic_atom": -6.6}, {"order": "parallel spins", "energy_meV_per_magnetic_atom": 0}, {"order": "spins opposed in 1/3 of the Ni–Ni pairs at 3.15 Å, 2/3 at 6.30 Å and half at 7.16 Å", "energy_meV_per_magnetic_atom": 1.2}, {"order": "spins opposed in none of the Ni–Ni pairs at 3.15 Å, none at 6.30 Å and all at 7.16 Å", "energy_meV_per_magnetic_atom": 1.6}, {"order": "spins opposed in all of the Ni–Ni pairs at 3.15 Å, all at 6.30 Å and none at 7.16 Å", "energy_meV_per_magnetic_atom": 23}]}, "ground_state": {"method": "r²SCAN", "program": "dft", "energy_above_hull_meV_per_atom": 64}, "notes_on_the_results": {"notes": ["By their coarse meshes of k-points, the list's energies can be several meV off.", "The crystal's relaxation began in space group P6/mmm with 12 atoms in the primitive cell, and didn't keep that symmetry.", "Spins are opposed in all of the Ni–Ni pairs at 2.92 Å and in none at 3.27 Å. The spins form alternating (120) layers, 1.8 Å apart. In the usual hexagonal axes of the undistorted crystal, they are (210) layers.", "This is the lowest state found from ten collinear starts. The list's distances and energies, per Ni, are from rougher runs with fewer k-points, on the structure relaxed from parallel spins. With the two compared states relaxed and with the full k-points, this state lies 7.9 meV per Ni below parallel spins. The list leaves out further states, from +9.1 up."]}}